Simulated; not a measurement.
{"formula": "Cu2GeTe3", "space_group": "Imm2", "property": "vacancy", "of": {"defect": "Cu vacancy", "charge": 0}, "method": {"name": "r²SCAN+rVV10 supercell, relaxed in a fixed cell", "program": "dft", "known_error": "In 25 pure metals the vacancy's energy was 0.3 eV from the measured one on average and up to 1.1 eV off; no alloy or metallic compound was checked, and of magnetic compounds only two oxides, whose O vacancies were 0.3 and 0.9 eV too high."}, "notes": ["It is in a supercell of 48 atoms that repeats every 10.4 Å.", "In the compound the chemical potential of Cu is at most its element's, and wherever it is lower, the vacancy costs less by as much.", "The values leave out spin–orbit coupling.", "The remaining notes are on the crystal's structure and ground state.", "r²SCAN+rVV10 puts Cu's and Ag's filled d levels too high, so such a compound's gap is typically 0.6 to 1.1 eV too narrow, and can close."], "values": {"formation_energy_with_its_atom_put_in_its_element_eV": 0.22, "the_same_with_no_atom_moved_eV": 0.4, "element_as": "fcc Cu (space group Fm-3m)", "change_of_net_moment_muB": 0.0}, "structure": {"cell": {"a": 4.272, "b": 12.591, "c": 5.883}, "sites": [["Cu", "4d", 0, 0.3326, 0], ["Ge", "2a", 0, 0, 0.0245], ["Te", "2b", 0, 0.5, 0.2434], ["Te", "4d", 0, 0.1729, 0.2673]], "relaxed_in": "r²SCAN+rVV10", "starting_structure": "a calculated one from the Materials Project"}, "ground_state": {"method": "r²SCAN+rVV10", "program": "dft", "energy_above_hull_meV_per_atom": 15, "magnetic_order": "none"}, "notes_on_the_results": {"notes": ["Relaxing moves the nearest atoms: 4 Te by 0.14 Å inwards on average.", "A learned potential (PET-OMat) gave DFT its first guess, and found no other low minimum by pushing the atoms around this vacancy."]}, "run_times": {"this_property": ["The learned potential PET-OMat, relaxations of a supercell with a vacancy (47 atoms, 1 defect position): 28 s on 16 vCPUs (AMD EPYC).", "r²SCAN+rVV10 relaxation in a fixed cell, 2 runs (16 k-points, 5 steps): 51 s (48 atoms) and 85 s (47 atoms) on 16 vCPUs (AMD EPYC).", "r²SCAN+rVV10 single point, 4 runs (47 atoms): from 41 s (16 k-points) to 2.9 min (128 k-points) on 16 vCPUs (AMD EPYC), summing to 6.6 min.", "r²SCAN+rVV10 single point, 2 runs (6 atoms): 12 s (128 k-points) and 24 s (1,024 k-points) on 4 vCPUs (Intel Xeon).", "Together these used 2.5 vCPU-hours.", "Its runs, timed or not, include those on the perfect crystal, but not any shared ones behind its element's energy."]}}